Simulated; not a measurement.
{"formula": "ScZrMoO6", "space_group": "P4_2nm", "property": "lattice thermal conductivity", "of": {"temperature_K": 300}, "method": {"name": "the phonons' Boltzmann equation with three-phonon, four-phonon and isotope scattering but none by spins, and wave-like tunnelling between branches, on forces from r²SCAN+U", "program": "The DFT code, phono3py 4.13 and FourPhonon 1.3, with our own scripts for the force constants", "known_error": "In our test of r²SCAN near 300 K on 44 crystals that are bonded in three dimensions, it lay typically 13% above single crystals' measured values and 50% above polycrystals', and one in ten was off by a factor of 2. None of those was a metal or a magnet, or held hydrogen."}, "notes": ["The crystal is taken as perfectly ordered, and any mixing of its elements on one kind of site, as in a solid solution, would usually lower the conductivity, and greatly if their masses differ widely.", "The conductivity is a mean over directions, for the perfect lattice as it is at 0 K, whether or not that survives to this temperature.", "The force constants were fitted to the forces in 38 randomly displaced supercells, with Born charges found by perturbation theory with PBEsol+U, on the crystal as relaxed in that, with a U of 4.38 eV on Mo.", "The strongest bonds set the cubic forces' share, which says little of a loosely held atom.", "The carriers' medians are weighted by the heat that each mode carries, and that of the free path needn't be the product of the other two. These medians follow whichever modes still carry the heat, so more scattering can raise them.", "Branches are counted from the lowest at each wavevector.", "The phonons' mesh has 405 wavevectors, and a listed mode's share of the heat is that of all its equivalent wavevectors together. The modes nearest Γ also stand for the longer waves that the mesh misses, so their shares, and those of the lowest frequencies, depend on the mesh.", "Tunnelling between branches is in the conductivity, and is left out of the shares of the heat and of the medians.", "The heat capacity and the diffusivity too are the vibrations' alone.", "Wavevectors q are in the reciprocal axes of the conventional cell.", "The remaining notes are on the crystal's structure and ground state.", "The gap in r²SCAN+U may be too narrow, but a U on Mo or W can also open a gap in a crystal that is really a metal.", "r²SCAN+U can choose the wrong magnetic order, or give one to a crystal that really has none.", "A U can give moments to a compound with one d electron that really has none, as it does the metal SrVO₃, and VO₂, whose ions really pair."], "caution": "Some of these results are doubtful; see the notes after them.", "structure": {"cell": {"a": 4.751, "c": 9.599}, "sites": [["Sc", "2a", 0, 0, 0], ["Zr", "2a", 0, 0, 0.3408], ["Mo", "2a", 0, 0, 0.6703], ["O", "4c", 0.1926, 0.1926, 0.8297], ["O", "4c", 0.1921, 0.1921, 0.509], ["O", "4c", 0.2143, 0.2143, 0.1713]], "relaxed_in": "r²SCAN+U (U = 2.7 eV on Mo)", "starting_structure": "a calculated one from the Alexandria database"}, "values": {"conductivity_W_per_m_K": 5.8, "conductivity_by_axis_W_per_m_K": {"a": 5.9, "b": 5.9, "c": 5.5}, "isotopically_pure_conductivity_W_per_m_K": 5.9, "conductivity_in_100_nm_grains_W_per_m_K": 4.5, "conductivity_by_axis_within_one_100_nm_grain_W_per_m_K": {"a": 4.7, "b": 4.7, "c": 4.1}, "frequency_below_which_heat_is_carried_in_100_nm_grains_cm-1": {"50%": 108, "90%": 254}, "percent_of_heat_by_the_lowest_three_branches_in_100_nm_grains": 43, "lattice_thermal_diffusivity_mm2_per_s": 2.2, "isochoric_heat_capacity_MJ_per_m3_K": 2.64, "heat_carriers": {"median_free_path_nm": 12, "median_speed_km_per_s": 3.7, "median_lifetime_ps": 3.1, "percent_of_heat_capacity_that_carries_half_the_heat": 1.2}, "frequency_below_which_heat_is_carried_cm-1": {"50%": 84, "90%": 228}, "percent_of_heat_by_frequency_cm-1": {"0 to 50": 18, "50 to 100": 40, "100 to 150": 20, "150 to 200": 9, "200 to 250": 6, "250 to 300": 4, "over 300": 4}, "percent_of_heat_by_branch": {"1": 22, "2": 15, "3": 16, "4": 10, "5": 6, "6": 4, "7 to 54": 27}, "modes_that_carry_the_most_heat": [{"branch": 3, "at": "q = (1/9, 0, 0)", "equivalent_wavevectors": 4, "frequency_cm-1": 56, "speed_km_per_s": 7.0, "lifetime_ps": 15, "percent_of_heat": 5.4}, {"branch": 1, "at": "q = (1/9, 0, 0)", "equivalent_wavevectors": 4, "frequency_cm-1": 33, "speed_km_per_s": 4.0, "lifetime_ps": 43, "percent_of_heat": 5.0}, {"branch": 3, "at": "q = (0, 0, 1/5)", "equivalent_wavevectors": 2, "frequency_cm-1": 60, "speed_km_per_s": 8.5, "lifetime_ps": 22, "percent_of_heat": 4.9}, {"branch": 4, "at": "q = (1/9, 0, 1/5)", "equivalent_wavevectors": 8, "frequency_cm-1": 84, "speed_km_per_s": 7.4, "lifetime_ps": 6.9, "percent_of_heat": 4.4}, {"branch": 1, "at": "q = (1/9, 0, 1/5)", "equivalent_wavevectors": 8, "frequency_cm-1": 40, "speed_km_per_s": 3.8, "lifetime_ps": 22, "percent_of_heat": 3.8}, {"branch": 2, "at": "q = (1/9, 0, 1/5)", "equivalent_wavevectors": 8, "frequency_cm-1": 54, "speed_km_per_s": 5.1, "lifetime_ps": 7.6, "percent_of_heat": 2.4}, {"branch": 2, "at": "q = (1/9, 1/9, 1/5)", "equivalent_wavevectors": 8, "frequency_cm-1": 60, "speed_km_per_s": 4.4, "lifetime_ps": 11, "percent_of_heat": 2.3}, {"branch": 2, "at": "q = (1/9, 0, 0)", "equivalent_wavevectors": 4, "frequency_cm-1": 47, "speed_km_per_s": 6.0, "lifetime_ps": 8.8, "percent_of_heat": 2.3}], "heat_capacity_weighted_anharmonic_linewidth_percent_of_frequency": 3.2, "cubic_forces_at_classical_thermal_displacements_percent_of_harmonic": 15, "four_phonon_percent_of_heat_carrying_phonons_scattering": 10, "tunnelling_percent_of_conductivity": 13}, "ground_state": {"method": "r²SCAN+U", "program": "dft", "energy_above_hull_meV_per_atom": 57, "magnetic_order": "antiferromagnetic"}, "notes_on_the_results": {"notes": ["Those differ slightly, which adds to the error of any difference between the runs, and can by itself fail a check.", "The forces are those of the antiferromagnetic state that was calculated, at 0 K. Its spins or orbitals then have less symmetry than the crystal, so the fit averages the force constants over their domains, and misses the harmonic forces by 1.7%. Heat that the spins carry is left out, and so is their scattering of phonons. That scattering would lower the lattice's part, above all where the spins are disordered. In our test at 300 K, MnF₂, MnO and MnTe, and NiO and Fe₂O₃ with a U, came out at 0.7 to 1.4 times their measured conductivities, but Cr₂O₃ at 3.4 times.", "The conductivity would be 11% higher without four-phonon scattering, and 1% lower in the relaxation-time approximation.", "Our own correction for the longest sound waves, which phono3py's mesh samples poorly, gives 13% of the conductivity.", "The grains' walls are taken to scatter every phonon. The conductivity in grains includes 0.73 W/(m K) of tunnelling, which was calculated again with the walls' scattering added to the modes' widths. The values by axis within one grain include tunnelling.", "Tunnelling isn't calculated again for the mean values without four-phonon scattering and with one isotope of each element, but is held at 0.73 W/(m K).", "By the fitted force constants, the lowest optical mode at Γ is 75 cm⁻¹, moving the atoms mostly perpendicular to c, with 69% of its kinetic energy on Zr, 20% on Mo and 10% on O; and the lowest mode of the waves that double the cell, at A, is 49 cm⁻¹, moving the atoms mostly perpendicular to c, with 63% of its kinetic energy on Zr, 20% on Mo and 11% on Sc. A mode can be low because its atoms are heavy, so these shares needn't show which atom is held most loosely.", "A separate calculation of its harmonic spectrum, by frozen waves, found no imaginary mode at its own wavevectors."]}, "run_times": {"this_property": ["Drawing of randomly displaced supercells: 2 s on 4 vCPUs (AMD EPYC).", "r²SCAN+U single point, 42 runs (spin-polarised): from 47 s (108 atoms, 2×2×2 k-mesh) to 9.9 min (180 atoms, 9 k-points) on 16 vCPUs, summing to 94 min.", "r²SCAN+U single point, 2 runs (108 atoms, 8 k-points, spin-polarised): 8.8 to 16 min each on 16 vCPUs (AMD EPYC).", "PBEsol+U single point, 2 runs (36 atoms, 24 k-points, spin-polarised): 34 to 37 s each on 4 vCPUs (AMD EPYC).", "PBEsol+U single point (36 atoms, 90 k-points, spin-polarised): 27 s on 16 vCPUs (AMD EPYC).", "PBEsol+U search for the lowest filling of the orbitals (36 atoms, 12 k-points, spin-polarised, light settings): 2.9 min on 4 vCPUs (AMD EPYC).", "PBEsol+U relaxation (36 atoms, 24 k-points, spin-polarised, 6 steps): 27 s on 16 vCPUs (AMD EPYC).", "PBEsol+U single point with band energies, 3 runs (36 atoms, 90 k-points, spin-polarised): from 26 s (bands at 24 k-points) to 93 s (bands at 75 k-points) on 16 vCPUs (AMD EPYC), summing to 2.6 min.", "PBEsol+U DFPT permittivity and Born charges with their ground state (36 atoms, 32 k-points, further k-points of its own for the field's response, spin-polarised): 45 s on 16 vCPUs (AMD EPYC).", "phono3py and FourPhonon, phonon Boltzmann transport with three-phonon scattering and randomly sampled four-phonon processes, after a fit of force constants to given forces (18 atoms, 405 three-phonon q-points): 3.5 min on 16 vCPUs (AMD EPYC).", "Together these used 34 vCPU-hours."]}}